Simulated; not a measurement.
{"formula": "Zr2RhAl", "space_group": "Amm2", "property": "plasma frequency and Fermi velocity", "method": {"name": "r²SCAN", "program": "The DFT code and BoltzTraP2 26.3.1", "known_error": "In our tests on 28 metals, its plasma frequencies missed the measured ones by 13% in the median and were mostly too high, most of all in the magnets Fe and FeSn, at 1.7 and 2.6 times the measured."}, "notes": ["BoltzTraP2 interpolated the bands from 478 irreducible k-points. The sums over the Fermi surface are at 300 K, without spin–orbit coupling. The plasma frequency is Drude's, unscreened. All electrons are taken to have one mean free path λ, which isn't calculated. Correlations that make electrons heavier are left out."], "structure": {"cell": {"a": 4.231, "b": 3.427, "c": 10.459}, "sites": [["Zr", "2a", 0, 0, 0], ["Zr", "2b", 0.5, 0, 0.2983], ["Rh", "2a", 0, 0, 0.7357], ["Al", "2b", 0.5, 0, 0.5776]], "relaxed_in": "r²SCAN", "starting_structure": "a calculated one from the Alexandria database"}, "values": {"plasma_frequency_eV": 3.39, "rms_fermi_velocity_1e5_m_per_s": 3.46, "resistivity_times_mean_free_path_1e-16_ohm_m2": 16.0, "lowest_plasma_frequency_eV": 2.65, "highest_plasma_frequency_eV": 3.98, "resistivity_times_mean_free_path_along_best_axis_1e-16_ohm_m2": 13.0, "resistivity_times_mean_free_path_along_worst_axis_1e-16_ohm_m2": 23.6}, "ground_state": {"method": "r²SCAN", "program": "dft", "energy_above_hull_meV_per_atom": 94, "magnetic_order": "none"}, "notes_on_the_results": {"notes": ["The plasma frequency is 3.98 eV along b, 3.41 along c and 2.65 along a, with a root mean square of 3.39. On their own k-mesh, these sums have 0.70 states per eV and atom at the Fermi level.", "The resistivity times λ is 13.0 × 10⁻¹⁶ Ω m² along b, 14.5 along c and 23.6 along a, with a harmonic mean of 16.0."]}, "run_times": {"this_property": ["r²SCAN single point with band energies, 3 runs (4 atoms, 576 k-points): from 15 s (bands at 192 k-points) to 27 s (bands at 320 k-points) on 4 vCPUs (Intel Xeon), summing to 61 s.", "BoltzTraP2, band interpolation and Boltzmann transport, 2 runs (4 atoms, 4 bands): 5 s (192 irreducible k-points) and 5 s (478 irreducible k-points) on 4 vCPUs (Intel Xeon).", "Together these used 4.7 vCPU-minutes."]}}